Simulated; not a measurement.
{"formula": "Ca6FeN5", "space_group": "P6_3/mcm", "property": "surface energy and band edges", "of": {"face": "(1 1 -2 2)", "termination": "half a plane of Fe, with Ca at 0.16 Å beneath it as cut"}, "method": {"name": "r²SCAN on a slab", "program": "dft"}, "notes": ["The cut leaves half of one plane on each side, and a face that ends in a whole plane can have very different values.", "The cut breaks 15.0 Ca–N (2.38 to 2.80 Å) and 1.4 Fe–N (1.79 Å) bonds per nm², for the two new faces together.", "The slab is bare and stoichiometric. A learned potential (PET-OMat) chose its cut and starting positions, from which r²SCAN relaxed it.", "The remaining notes are on the crystal's structure and ground state.", "r²SCAN can choose the wrong magnetic order, or give one to a crystal that really has none."], "caution": "Some of these results are doubtful; see the notes after them.", "structure": {"cell": {"a": 6.211, "c": 12.182}, "sites": [["Ca", "12k", 0.3994, 0, 0.1207], ["Fe", "2a", 0, 0, 0.25], ["N", "4d", "1/3", "2/3", 0], ["N", "6g", 0.7122, 0, 0.25]], "relaxed_in": "r²SCAN", "starting_structure": "a calculated one from the Materials Project", "slab": {"atoms": 192, "thickness_A": 11.1, "surface_cell": {"a": 17.39, "b": 17.39, "gamma": 103.7}}}, "values": {"surface_energy_J_per_m2": null, "ionisation_energy_eV": null, "electron_affinity_eV": null}, "ground_state": {"method": "r²SCAN", "program": "dft", "energy_above_hull_meV_per_atom": 0, "magnetic_order": "antiferromagnetic"}, "notes_on_the_results": {"notes": ["The slab, or the cell that it's set against, may not have kept the crystal's state of spins and orbitals. So its figures are unreliable, and none is given as a value.", "The remaining notes are on the crystal's structure and ground state.", "A distortion to a lower symmetry shifts atoms by up to 0.10 Å, which is averaged out in the structure that is given.", "Without a U, the gap in r²SCAN of a compound with moments on an open d shell can be several times too narrow."], "on_the_method": {"known_error": "None applies, since it gives no value."}}, "run_times": {"this_property": ["The learned potential PET-OMat, first guess at the structure, which DFT may not use (96 atoms): 12 s on 4 vCPUs (Intel Xeon).", "The learned potential PET-OMat, screening and relaxations of candidate slabs, 5 runs: from 10 s (at most 96 atoms) to 12 min (at most 200 atoms, 2 faces) on 16 vCPUs (AMD EPYC), summing to 28 min.", "r²SCAN relaxation in a fixed cell, 3 runs (96 atoms, spin-polarised, cell with vacuum): from 4.2 min (8 k-points, 10 steps) to 21 min (4 k-points, 16 steps) on 16 vCPUs, summing to 35 min.", "r²SCAN relaxation in a fixed cell, 7 runs (spin-polarised, cell with vacuum): from 6.1 min (192 atoms, 8 k-points, 5 steps) to 33 min (288 atoms, 9 k-points, 9 steps) on 32 vCPUs, summing to 2.1 h.", "r²SCAN single point, 12 runs (spin-polarised): from 50 s (96 atoms, 3 k-points, cell with vacuum) to 19 min (288 atoms, 4 k-points, cell with vacuum) on 16 vCPUs, summing to 74 min.", "r²SCAN single point, 2 runs (spin-polarised): 10 min (96 atoms, 192 k-points) and 15 min (192 atoms, 16 k-points, cell with vacuum) on 32 vCPUs (AMD EPYC).", "r²SCAN single point with band energies, 4 runs (spin-polarised): from 30 s (48 atoms, 8 k-points, bands at 1 k-point) to 29 min (192 atoms, 10 k-points, bands at 14 k-points, cell with vacuum) on 16 vCPUs, summing to 60 min.", "r²SCAN single point with band energies (288 atoms, 4 k-points, bands at 14 k-points, spin-polarised, cell with vacuum): 42 min on 32 vCPUs (Intel Xeon).", "HSE06 single point with band energies (48 atoms, 8 k-points, bands at 3 k-points, spin-polarised): 4.3 min on 32 vCPUs (AMD EPYC).", "HSE06 single point, 2 runs (96 atoms, 3 k-points, spin-polarised, cell with vacuum): 13 to 14 min each on 16 vCPUs (Intel Xeon).", "r²SCAN single point, out of memory (288 atoms, 16 k-points, spin-polarised, cell with vacuum): 37 s on 16 vCPUs (Intel Xeon).", "Together these used 166 vCPU-hours.", "These runs were for 5 cuts of its faces together."]}}